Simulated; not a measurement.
{"formula": "NiFe2O4", "space_group": "Imma", "property": "a calculation that gave no result", "of": {"calculation": "magnetocrystalline anisotropy", "settings": {"functional": "r2SCAN", "self-consistent": false}}, "method": {"name": "magnetocrystalline anisotropy, for the crystal as relaxed in r²SCAN+U (U = 2.4 eV on Ni and 2.5 eV on Fe)", "program": "dft"}, "notes": ["The remaining notes are on the crystal's structure and ground state.", "In our tests on oxides, the gap in r²SCAN with a U missed measured ones by 0.5 eV on average, and was about as often too wide as too narrow.", "r²SCAN+U can choose the wrong magnetic order, or give one to a crystal that really has none."], "structure": {"cell": {"a": 5.931, "b": 5.904, "c": 8.333}, "sites": [["Ni", "4a", 0, 0, 0], ["Fe", "4c", 0.25, 0.25, 0.25], ["Fe", "4e", 0, 0.25, 0.6211], ["O", "8h", 0, 0.0145, 0.2481], ["O", "8i", 0.2411, 0.25, 0.0095]], "relaxed_in": "r²SCAN+U (U = 2.4 eV on Ni and 2.5 eV on Fe)", "starting_structure": "a calculated one from the Materials Project"}, "ground_state": {"method": "r²SCAN+U", "program": "dft", "energy_above_hull_meV_per_atom": 0, "magnetic_order": "ferrimagnetic"}, "notes_on_the_results": {"notes": ["The anisotropy is not settled, since the spins' response to spin–orbit coupling comes out unstable. An unstable response may be the method's fault, or the calculated collinear order may be no minimum."]}, "run_times": {"this_calculation": ["r²SCAN single point with force-theorem magnetic anisotropy, stopped by an error, 3 runs (14 atoms, 4×4×4 k-mesh, spin-polarised): 20 to 36 s each on 16 vCPUs (AMD EPYC), summing to 77 s."]}}